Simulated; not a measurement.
{"formula": "C13H7Cl2N2O2", "space_group": "P-1", "property": "electric field gradients and quadrupole couplings", "method": {"name": "r²SCAN+rVV10", "program": "dft", "known_error": "In our tests on 74 crystals, none a known magnet or with a U, 83 quadrupole couplings lay typically 10% from the measured ones, but small ones can be far off, and in four salts with nearly degenerate d orbitals Fe's Mössbauer splittings were mostly 1.6 to 3 times too large."}, "notes": ["The gradients are for atoms at rest. Vzz is the tensor's principal value of largest size. A coupling is the size of eQVzz/h, for the isotope's tabulated quadrupole moment Q (Stone, IAEA, INDC(NDS)-0833, 2021). A site's number counts its element's sites in the structure's order.", "The gradients are those of the magnetic state, whose order, uneven filling of the orbitals or slight distortion can give a site a gradient or an asymmetry that the structure's symmetry forbids. Where it makes a site's atoms differ, the largest is given. An NQR line leaves out the hyperfine field of that order, which would split it.", "Our tests had no ²H, and no ¹⁴N in a molecule. Where water or a CH₃, NH₃ or NH₄ group turns, a measured coupling is an average, and can be far smaller.", "The remaining notes are on the crystal's structure and ground state.", "r²SCAN+rVV10 can choose the wrong magnetic order, or give one to a crystal that really has none."], "caution": "Some of these results are doubtful; see the notes after them.", "structure": {"cell": {"a": 7.452, "b": 7.993, "c": 11.232, "alpha": 87.16, "beta": 70.93, "gamma": 69.36}, "sites": [["C", "2i", 0.0131, 0.2332, 0.4287], ["C", "2i", 0.0973, 0.9605, 0.3087], ["C", "2i", 0.0964, 0.9831, 0.7033], ["C", "2i", 0.1522, 0.0663, 0.374], ["C", "2i", 0.1489, 0.0885, 0.7788], ["C", "2i", 0.1817, 0.7071, 0.5786], ["C", "2i", 0.2029, 0.3138, 0.8573], ["C", "2i", 0.2227, 0.4732, 0.8806], ["C", "2i", 0.2339, 0.173, 0.9351], ["C", "2i", 0.2345, 0.8157, 0.6429], ["C", "2i", 0.2754, 0.4853, 0.9871], ["C", "2i", 0.286, 0.1835, 0.041], ["C", "2i", 0.3062, 0.3438, 0.0656], ["H", "2i", 0.0547, 0.315, 0.4813], ["H", "2i", 0.1955, 0.5832, 0.8209], ["H", "2i", 0.303, 0.0172, 0.3814], ["H", "2i", 0.2914, 0.6082, 0.0096], ["H", "2i", 0.2915, 0.578, 0.5348], ["H", "2i", 0.31, 0.0723, 0.1001], ["H", "2i", 0.3473, 0.3591, 0.1474], ["O", "2i", 0.1161, 0.3506, 0.6702], ["O", "2i", 0.2137, 0.884, 0.9304], ["N", "2i", 0.1512, 0.258, 0.7601], ["N", "2i", 0.2, 0.0338, 0.8845], ["Cl", "2i", 0.2781, 0.7575, 0.2369], ["Cl", "2i", 0.4819, 0.743, 0.6449]], "relaxed_in": "r²SCAN+rVV10", "starting_structure": "a measured one from the Crystallography Open Database"}, "values": {"sites": {"C1": {"Vzz_1e21_V_per_m2": 3.49, "asymmetry": 0.09}, "C2": {"Vzz_1e21_V_per_m2": -3.29, "asymmetry": 0.57}, "C3": {"Vzz_1e21_V_per_m2": -0.85, "asymmetry": 0.3}, "C4": {"Vzz_1e21_V_per_m2": 2.38, "asymmetry": 0.34}, "C5": {"Vzz_1e21_V_per_m2": 1.85, "asymmetry": 0.8}, "C6": {"Vzz_1e21_V_per_m2": 2.56, "asymmetry": 0.32}, "C7": {"Vzz_1e21_V_per_m2": -2.57, "asymmetry": 0.52}, "C8": {"Vzz_1e21_V_per_m2": 2.83, "asymmetry": 0.33}, "C9": {"Vzz_1e21_V_per_m2": -2.56, "asymmetry": 0.49}, "C10": {"Vzz_1e21_V_per_m2": -3.39, "asymmetry": 0.69}, "C11": {"Vzz_1e21_V_per_m2": 3.13, "asymmetry": 0.18}, "C12": {"Vzz_1e21_V_per_m2": 2.75, "asymmetry": 0.32}, "C13": {"Vzz_1e21_V_per_m2": 3.02, "asymmetry": 0.1}, "H1": {"Vzz_1e21_V_per_m2": 2.81, "asymmetry": 0.06, "isotope": "2H", "quadrupole_coupling_size_MHz": 0.194, "highest_NQR_line_MHz": 0.149}, "H2": {"Vzz_1e21_V_per_m2": 2.91, "asymmetry": 0.04, "isotope": "2H", "quadrupole_coupling_size_MHz": 0.201, "highest_NQR_line_MHz": 0.153}, "H3": {"Vzz_1e21_V_per_m2": 2.89, "asymmetry": 0.07, "isotope": "2H", "quadrupole_coupling_size_MHz": 0.199, "highest_NQR_line_MHz": 0.153}, "H4": {"Vzz_1e21_V_per_m2": 2.83, "asymmetry": 0.05, "isotope": "2H", "quadrupole_coupling_size_MHz": 0.195, "highest_NQR_line_MHz": 0.149}, "H5": {"Vzz_1e21_V_per_m2": 2.88, "asymmetry": 0.08, "isotope": "2H", "quadrupole_coupling_size_MHz": 0.199, "highest_NQR_line_MHz": 0.153}, "H6": {"Vzz_1e21_V_per_m2": 2.91, "asymmetry": 0.05, "isotope": "2H", "quadrupole_coupling_size_MHz": 0.201, "highest_NQR_line_MHz": 0.153}, "H7": {"Vzz_1e21_V_per_m2": 2.88, "asymmetry": 0.07, "isotope": "2H", "quadrupole_coupling_size_MHz": 0.199, "highest_NQR_line_MHz": 0.153}, "O1": {"Vzz_1e21_V_per_m2": 22.8, "asymmetry": 0.87, "isotope": "17O", "quadrupole_coupling_size_MHz": 14.1, "highest_NQR_line_MHz": 3.81}, "O2": {"Vzz_1e21_V_per_m2": 22.7, "asymmetry": 0.86, "isotope": "17O", "quadrupole_coupling_size_MHz": 14.0, "highest_NQR_line_MHz": 3.79}, "N1": {"Vzz_1e21_V_per_m2": 3.96, "asymmetry": 1.0, "isotope": "14N", "quadrupole_coupling_size_MHz": 1.96, "highest_NQR_line_MHz": 1.96}, "N2": {"Vzz_1e21_V_per_m2": -3.99, "asymmetry": 1.0, "isotope": "14N", "quadrupole_coupling_size_MHz": 1.97, "highest_NQR_line_MHz": 1.97}, "Cl1": {"Vzz_1e21_V_per_m2": 36.0, "asymmetry": 0.14, "Vzz_axis": "towards a neighbouring C", "isotope": "35Cl", "quadrupole_coupling_size_MHz": 71.1, "highest_NQR_line_MHz": 35.6}, "Cl2": {"Vzz_1e21_V_per_m2": 35.5, "asymmetry": 0.12, "Vzz_axis": "towards a neighbouring C", "isotope": "35Cl", "quadrupole_coupling_size_MHz": 70.1, "highest_NQR_line_MHz": 35.1}}}, "ground_state": {"method": "r²SCAN+rVV10", "program": "dft", "energy_above_hull_meV_per_atom": 460, "magnetic_order": "antiferromagnetic"}, "notes_on_the_results": {"notes": ["By Löwdin's projections, Cl1's p orbital along the axis of Vzz holds 1.26 electrons, and the two across it 1.93 each on average; Cl2's p orbital along the axis of Vzz holds 1.27 electrons, and the two across it 1.93 each on average. These counts move charge from anions to cations, so they compare only between sites with like neighbours, and to about 0.03 electron. In our tests such counts followed large changes of a gradient, but not always those of about 10%.", "Where the asymmetry is near 1, Vzz's sign and axis say little.", "The remaining notes are on the crystal's structure and ground state.", "Its volume ends 7% smaller than in the measured structure from which it began. The calculation leaves out thermal and zero-point expansion.", "Where a spin is spread over several atoms, as here, the gap in r²SCAN+rVV10 was typically about half of HSE06's in our tests."]}, "run_times": {"this_property": ["r²SCAN+rVV10 single point with electric field gradients (52 atoms, 75 k-points, spin-polarised): 4.5 min on 16 vCPUs (Intel Xeon).", "r²SCAN+rVV10 single point (52 atoms, 75 k-points, spin-polarised): 7.5 min on 16 vCPUs (Intel Xeon).", "Together these used 3.2 vCPU-hours."]}}